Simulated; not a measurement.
{"formula": "Sr7Zr(BO3)6", "space_group": "R-3", "property": "point defect", "of": {"defect": "interstitial H"}, "method": {"name": "r²SCAN supercell at one k-point, searched from several starting structures in PBEsol, corrected for its size, and set against HSE06's band edges", "program": "VASP 6.6.1, with our DFT code for the band edges and the permittivity, and pydefect 0.10.1 for the correction", "known_error": "Hydrogen's levels were 0.07 eV from measured ones on average in eight semiconductors, though in wide gaps it came out deep where a shallow state is also seen; formation energies were 0.5 eV off for Schottky and Frenkel pairs, nearly all in halides, and a like calculation of neutral oxygen vacancies was 0.8 eV off."}, "notes": ["Charges from +1 to −1 were calculated, in a supercell of 64 atoms whose images lie 9.6 Å apart. There, at one mean-value k-point, away from Γ, VASP relaxed ten defect structures with PBEsol, and then, with r²SCAN, the best at each charge that the defect held. A relaxation stops, often at its first step in the second functional, once it is predicted to gain under 4 meV more in the first or 8 meV in the second, and that gain is counted. One that runs out of steps may have up to 50 meV left. The size correction (after Kumagai and Oba) uses a static permittivity of 10.5 to 11.0 by axis.", "Only its likeliest places were calculated, so a lower one may have been missed. Only the nearest neighbours are listed, so longer bonds may be left out. HSE06 often makes so wide a gap too narrow, by a few tenths of an eV or, in the widest, by over 2 eV, so levels may lie further from one edge or both than is given, and one just inside the true gap may be missed. The edges' error also passes into the formation energies of charged states, and of those with a shallow or localised carrier.", "The remaining notes are on the crystal's structure and ground state.", "The gap in r²SCAN is typically 20 to 30% too narrow, by our tests."], "values": {"host_band_gap_eV": 5.86, "stable_charges": [1, -1], "transition_levels": [{"charges": "+1/-1", "above_valence_band_eV": 3.52, "below_conduction_band_eV": 2.35}], "formation_energy_with_fermi_level_at_valence_band_top_eV": {"+1": -1.59, "-1": 5.44}, "formation_energy_with_fermi_level_in_mid_gap_eV": 1.35, "growth_for_these_energies": {"favours_the_defect": "most", "chemical_potentials_from_elements_at_0_K_eV": {"H": -0.71}, "in_equilibrium_with": ["H₂ gas at 1000 K and 1 bar"]}}, "structure": {"cell": {"a": 12.511, "c": 9.448}, "sites": [["Sr", "3a", 0, 0, 0], ["Sr", "18f", 0.0415, 0.4618, 0.3177], ["Zr", "3b", 0, 0, 0.5], ["B", "18f", 0.055, 0.1997, 0.2426], ["O", "18f", 0.0093, 0.7441, 0.7973], ["O", "18f", 0.0423, 0.1575, 0.3837], ["O", "18f", 0.0501, 0.8678, 0.1564]], "relaxed_in": "r²SCAN", "starting_structure": "a calculated one from the Materials Cloud three-dimensional crystals database, as copied in the data set Massive Atomic Diversity"}, "ground_state": {"method": "r²SCAN", "program": "our DFT code", "energy_above_hull_meV_per_atom": 0, "magnetic_order": "none"}, "notes_on_the_results": {"notes": ["Aligned by the mean electrostatic potential, HSE06's valence-band top lies 0.83 eV below r²SCAN's, and its conduction-band bottom 0.36 eV above r²SCAN's, whose gap is 4.67 eV with the supercell's settings. Unless it is said below, a deep level stays put while those edges move, so its depth changes by that edge's shift.", "The level (+1/−1) takes more than one electron at once (negative U), and there the charge 0 lies 1.37 eV higher.", "At a charge of +1, it has 2 O at 1.20 to 1.29 Å, and one O atom has moved 0.7 Å towards it. At a charge of −1, it has 1 B at 1.31 Å.", "With the Fermi level at the valence-band top, the formation energy is 3.30 eV at a charge of 0. By these runs that charge is never stable.", "H₂ is taken as no richer than at 1000 K and 1 bar, and all else is at 0 K. Steam and hydrogen's other gaseous compounds are counted only as solids at 0 K, so in a crystal that hydrogen reduces easily the true formation energy is higher. With the Fermi level less than 1.59 eV above the valence-band top, or less than 0.42 eV below the conduction-band bottom, its energy is below zero, so it would form until it had pushed the Fermi level back."]}, "run_times": {"this_property": ["Our DFT code, r²SCAN single point (32 atoms, 3×3×3 k-mesh): 14 s on 4 vCPUs (AMD EPYC).", "Our DFT code, HSE06 single point with band energies (32 atoms, 3×3×3 k-mesh, bands at 1 k-point): 97 s on 16 vCPUs (AMD EPYC).", "Our DFT code, r²SCAN single point with band energies (32 atoms, 54 k-points, bands at 4 k-points): 9 s on 16 vCPUs (AMD EPYC).", "Our DFT code, r²SCAN DFPT Γ-point phonons, permittivity and Born charges with their ground state (32 atoms, 3×3×3 k-mesh, further k-points of its own for the field's response): 60 s on 16 vCPUs (AMD EPYC).", "pydefect, finite-size charge corrections, 11 runs: 2 s each on 4 vCPUs, summing to 22 s.", "Its runs, timed or not, include those on the perfect crystal, and any on an element, but not those behind its hull of competing phases."]}}